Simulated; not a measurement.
{"formula": "CaGeSeO6", "space_group": "P-31c", "property": "refractive index and optical absorption", "method": {"name": "r²SCAN by independent particles, moved to HSE06's gap, without excitons, local fields, phonons or spin–orbit coupling", "program": "dft", "known_error": "In our tests on 54 crystals with direct gaps over 1.2 eV, it missed the refractive index measured below the gap by 3% on average, while Abbe numbers were about a quarter too high, and absorption near the edge was often only half the measured."}, "notes": ["The remaining notes are on the crystal's structure and ground state.", "The gap in r²SCAN is typically 20 to 30% too narrow, by our tests."], "values": {"refractive_index_at_long_wavelengths": 1.82, "electronic_permittivity": 3.32, "refractive_index_at_589_nm": 1.85, "refractive_index_at_589_nm_by_polarisation": {"across c": 1.86, "along c": 1.81}, "birefringence_at_long_wavelengths": 0.053, "birefringence_at_589_nm": 0.057, "abbe_number": 50, "onset_of_direct_absorption_at_1_per_μm_eV": 5.29, "onset_above_band_gap_eV": 0.29, "onset_of_direct_absorption_at_10_per_μm_eV": 5.71, "direct_absorption_at_589_nm_per_μm": 0, "efficiency_of_an_ideal_solar_cell_0.5_μm_thick_by_direct_absorption_percent": 0.0}, "structure": {"cell": {"a": 4.873, "c": 10.151}, "sites": [["Ca", "2b", 0, 0, 0], ["Ge", "2c", "1/3", "2/3", 0.25], ["Se", "2d", "2/3", "1/3", 0.25], ["O", "12i", 0.0133, 0.3826, 0.6485]], "relaxed_in": "r²SCAN", "starting_structure": "a calculated one from the Alexandria database"}, "ground_state": {"method": "r²SCAN", "program": "dft", "energy_above_hull_meV_per_atom": 83, "magnetic_order": "none"}, "notes_on_the_results": {"notes": ["Every transition is moved up by 1.29 eV, which makes the least direct gap 5.09 eV, as in HSE06. The band gap in HSE06 is 5.00 eV, and without phonons nothing is absorbed between the two.", "The transition across r²SCAN's least direct gap, at Γ, is weak: its Kane energy 2|p|²/m is 0.16 eV, as a mean over polarisations (0.23 across c and 0.00 along c). That is summed over the 2 transitions within about 0.03 eV of the lowest. The first transition at that point whose mean Kane energy is 1 eV or more lies 0.36 eV higher.", "Up to 12 eV, the mean ε₂, smoothed by 0.1 eV, has peaks of 1.9 at 6.5 eV, 4.0 at 9.5 eV and 7.6 at 11.3 eV.", "The onsets share the error of HSE06's gap. In our tests on crystals other than halides to which it gave 4 to 6 eV, HSE06 missed 14 measured band gaps by 0.4 eV on average, nearly always too narrow, and 28 edges of absorption by as much, either way."]}, "run_times": {"this_property": ["HSE06 single point with band energies (18 atoms, 32 k-points, bands at 2 k-points): 20 s on 16 vCPUs (AMD EPYC).", "r²SCAN single point with independent-particle optics (18 atoms, 108 k-points, 135 bands, k·p interpolation between the k-points): 77 s on 4 vCPUs (Intel Xeon).", "r²SCAN single point with independent-particle optics (18 atoms, 108 k-points, 1 k-point for the optics, 40 empty bands): 14 s on 4 vCPUs (AMD EPYC).", "Together these used 11 vCPU-minutes."]}}